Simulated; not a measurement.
{"title": "The residual resistivity of MoSi2 (C11b) with Ge on sites of Si, 12.2 for each 100 of all its sites, which is 18% of its Si sites: a null result", "composition, at.%": {"Mo": 33.3, "Si": 54.5, "Ge": 12.2}, "the perfect crystal": "MoSi2 (C11b), I4/mmm (139)", "series": ["The residual resistivity of MoSi2 (C11b) with Ge on sites of Si", "The residual resistivity of MoSi2 (C11b) with defects, about 12 for each 100 of all the crystal's sites", "The residual resistivity of silicides with Ge on sites of Si, about 12 for each 100 of all the crystal's sites"], "method": "The Kubo–Greenwood formula, summed by our own script on the levels and velocities of plane-wave PAW DFT in VASP 6.6.1, in r²SCAN, PBEsol and LDA, all on structures that PBEsol relaxed at 400 eV on 2×2×2 k-points. Each method has one self-consistent run on each cell, on 8 other inequivalent k-points, at 400 eV, with a Gaussian smearing of 0.1 eV and the PBE PAW datasets Si, Ge and Mo. The runs have no spin, and no moments were tried. A periodic cell conducts perfectly by itself, so each one's conductivity, as a mean over directions, was summed with an added scattering rate η of 0.1 to 0.5 eV (a Lorentzian's half width), and fitted to 1/(ρ + aη) + cη. The result is the cells' mean ρ, and the extrapolation is our own. The atoms are at rest, so it leaves out phonons, as well as grain boundaries, surfaces, spin–orbit coupling and localisation beyond the cell.", "structures found by": "Three supercells of different shapes each had 63 Mo and 126 Si sites. In each, 23 random Si atoms were replaced by Ge. Each cell was shaken and relaxed on the learned potential PET-MAD, and PBEsol then relaxed its atoms and its cell. The disorder is frozen in, and wasn't annealed. We didn't calculate whether the crystal would hold so much, or would hold it in this form, so a real film may instead have other defects, clusters or a second phase.", "our tests": "We compared about 680 of our results with about 3 defects for each 100 sites, in PBEsol, with the dilute limit by another method and program, which they needn't match exactly. In hosts with ample carriers, about 530 defects with no spin gave a median of 0.99 times that limit, with four fifths between 0.78 and 1.22 times, and all between 0.3 and 2.5. Another 70 weak scatterers, whose limit is under 5 µΩ·cm, gave 0.8 to 2.3 times, and 34 that were run with spin 0.2 to 1.9. In semimetals and other hosts with few carriers, 46 gave 0.1 to 3.3 times. That leaves out the cases that we call unresolved and ten whose guests lay in another place, and no larger amount was compared. The functionals share these errors, so their spread is no bound on them.", "lab check": "This method narrowly passed its lab check on crystals. r²SCAN (or PBEsol, for three with moments) was off by a factor of 1.32 on average, where our limit for passing is 1.35, against the measured residual resistivities of 21 crystals with 2 to 26% of vacancies or solutes. It gave 0.6 to 1.3 times the measured value, but 3.5 times for one nitride whose perfect crystal is unstable. It put in the right order all ten pairs that differ only in amount, and whose measured values differ by over 20%. None had interstitials or exchanged atoms, and none was of NiAl, TiN, Ru, Mo, Rh or Ir.", "results": {"r²SCAN": {"the residual resistivity, in µΩ·cm": null, "what the fit gave, which isn't to be taken as the resistivity, µΩ·cm": 6.7, "the same for the perfect crystal, which should give zero, µΩ·cm": 3.7, "states at the Fermi level, per eV and atom": 0.067, "the perfect crystal's states there": 0.068}, "PBEsol": {"the residual resistivity, in µΩ·cm": null, "what the fit gave, which isn't to be taken as the resistivity, µΩ·cm": 5.9, "the same for the perfect crystal, which should give zero, µΩ·cm": 3.2, "states at the Fermi level, per eV and atom": 0.089, "the perfect crystal's states there": 0.081}, "LDA": {"the residual resistivity, in µΩ·cm": null, "what the fit gave, which isn't to be taken as the resistivity, µΩ·cm": 5.6, "the same for the perfect crystal, which should give zero, µΩ·cm": 3.1, "states at the Fermi level, per eV and atom": 0.09, "the perfect crystal's states there": 0.082}}, "each element's rough share of the states at the Fermi level within the atoms' spheres, in r²SCAN, %": {"Mo": 83, "Si": 12, "Ge": 5}, "the relaxed cells, in PBEsol": {"density, g/cm³": 6.88, "the perfect crystal's density, g/cm³": 6.35, "swelling over the perfect crystal with as many sites, % by volume (unsure by 0.5 points or more)": 2.2, "the largest principal strain of any cell against the perfect crystal, at equal volumes, % (unsure by up to 2 points)": 0.2, "rms move of the atoms from their sites, Å": 0.03, "shortest and typical distance from an atom of the first element to the nearest of the second, Å": {"Ge–Ge": [2.64, 2.68], "Ge–Mo": [2.58, 2.62], "Ge–Si": [2.6, 2.62], "Mo–Mo": [3.16, 3.19], "Mo–Si": [2.55, 2.58], "Si–Si": [2.55, 2.58]}}, "the first cell": {"vectors, Å": [[-11.237, 4.817, 3.942], [6.423, 9.636, 7.885], [1.606, 8.03, -11.828]], "atoms, Å": [["Si", 1.62, 8.03, -6.56], ["Si", -1.63, 11.22, -9.18], ["Si", 0.0, 6.42, -5.24], ["Si", 0.02, 6.44, -2.66], ["Si", 1.61, 11.2, -9.14], ["Si", 1.6, 11.24, -6.57], ["Si", 1.63, 4.84, -1.31], ["Si", -6.42, 12.85, -5.23], ["Si", -6.42, 12.85, -2.64], ["Si", -6.42, 6.43, 2.64], ["Si", -6.4, 6.4, 5.23], ["Si", -4.84, 8.02, -1.28], ["Si", -4.82, 8.04, 1.3], ["Si", -3.24, 9.62, -5.24], ["Si", -3.23, 12.86, -5.22], ["Si", -3.21, 12.84, -2.64], ["Si", -3.23, 6.45, 2.66], ["Si", -3.22, 6.42, 5.24], ["Si", -1.59, 8.01, -1.29], ["Si", -1.62, 8.03, 1.3], ["Si", 0.02, 9.62, -5.23], ["Si", -0.01, 9.63, -2.65], ["Si", 0.02, 12.86, -5.23], ["Si", -0.02, 12.82, -2.66], ["Si", -0.03, 6.44, 2.7], ["Si", 0.0, 6.42, 5.25], ["Si", 1.61, 8.03, -1.33], ["Si", 3.21, 9.64, -5.24], ["Si", 3.21, 9.63, -2.66], ["Si", 3.21, 12.85, -5.27], ["Si", 3.25, 6.42, 2.67], ["Si", 3.22, 6.42, 5.24], ["Si", -8.02, 11.25, -1.3], ["Si", -8.01, 11.25, 1.29], ["Si", -6.42, 16.06, -2.62], ["Si", -6.42, 9.63, 2.63], ["Si", -6.4, 9.65, 5.22], ["Si", -4.84, 11.26, -1.29], ["Si", -4.82, 11.23, 1.3], ["Si", -3.21, 16.06, -5.24], ["Si", -3.21, 16.05, -2.65], ["Si", -3.22, 9.63, 2.64], ["Si", -3.21, 9.63, 5.24], ["Si", -1.59, 11.26, -1.29], ["Si", -1.64, 11.22, 1.28], ["Si", -0.03, 16.04, -5.24], ["Si", -0.02, 16.09, -2.66], ["Si", -0.02, 9.65, 2.64], ["Si", 1.58, 11.22, -1.3], ["Si", 1.61, 11.23, 1.26], ["Si", 3.23, 16.03, -5.26], ["Si", 3.21, 9.63, 5.26], ["Si", 4.82, 11.19, -1.3], ["Si", 6.43, 16.06, -5.26], ["Si", 6.41, 16.04, -2.7], ["Si", -6.41, 12.85, 2.62], ["Si", -6.41, 12.81, 5.2], ["Si", -4.81, 14.45, -1.31], ["Si", -4.81, 14.45, 1.28], ["Si", -4.81, 17.67, -1.33], ["Si", -4.81, 11.24, 6.59], ["Si", -4.81, 11.24, 9.18], ["Si", -3.23, 12.83, 2.64], ["Si", -3.21, 12.81, 5.21], ["Si", -1.61, 14.45, -1.33], ["Si", -1.61, 17.67, -1.3], ["Si", -1.59, 17.65, 1.28], ["Si", -1.62, 11.26, 6.6], ["Si", -1.63, 11.22, 9.18], ["Si", 0.02, 12.82, 5.25], ["Si", 1.63, 14.48, 1.31], ["Si", 1.59, 17.69, -1.28], ["Si", 1.6, 17.66, 1.3], ["Si", 1.62, 11.26, 6.59], ["Si", 1.6, 11.23, 9.16], ["Si", 3.19, 12.87, 2.66], ["Si", 3.2, 12.83, 5.23], ["Si", 4.83, 14.48, -1.24], ["Si", 4.81, 14.46, 1.31], ["Si", -1.61, 8.03, -6.55], ["Si", 4.8, 11.23, 6.59], ["Si", -1.6, 1.65, 1.27], ["Si", 6.44, 12.88, 2.64], ["Si", -4.81, 14.46, 9.21], ["Si", -3.21, 16.06, 2.67], ["Si", -3.2, 16.1, 5.22], ["Si", -1.6, 20.87, -1.3], ["Si", -7.98, 11.25, -6.62], ["Si", -8.04, 4.84, 1.3], ["Si", 0.02, 16.08, 2.66], ["Si", 0.01, 16.08, 5.23], ["Si", -4.82, 11.24, -6.56], ["Si", -4.82, 4.82, -1.3], ["Si", -4.8, 4.84, 1.29], ["Si", -3.21, 6.43, -5.24], ["Si", -3.24, 6.46, -2.66], ["Si", -9.62, 9.64, -2.62], ["Si", -9.61, 6.41, 2.65], ["Si", -9.63, 6.43, 5.22], ["Si", -8.02, 8.03, -1.29], ["Si", -8.02, 8.03, 1.3], ["Si", -6.42, 9.64, -5.24], ["Si", -6.42, 9.64, -2.64], ["Ge", 1.61, 8.03, -9.19], ["Ge", -1.61, 11.24, -6.56], ["Ge", -1.63, 4.84, -1.32], ["Ge", -1.61, 4.82, 1.33], ["Ge", 1.59, 4.84, 1.3], ["Ge", -3.21, 9.64, -2.62], ["Ge", 1.59, 8.01, 1.3], ["Ge", 3.23, 12.83, -2.65], ["Ge", -6.4, 16.04, -5.25], ["Ge", 0.0, 9.63, 5.26], ["Ge", 3.21, 16.06, -2.65], ["Ge", 3.22, 9.63, 2.65], ["Ge", 4.82, 11.28, 1.3], ["Ge", -4.83, 17.65, 1.29], ["Ge", -1.62, 14.47, 1.29], ["Ge", 0.01, 12.83, 2.64], ["Ge", 1.56, 14.45, -1.3], ["Ge", 4.84, 17.69, -1.29], ["Ge", 0.02, 3.2, -2.63], ["Ge", -4.79, 14.44, 6.58], ["Ge", -1.6, 14.45, 6.57], ["Ge", -4.82, 11.24, -9.2], ["Ge", -3.18, 19.3, 2.64], ["Mo", -4.81, 14.45, 11.8], ["Mo", -3.23, 3.2, 0.0], ["Mo", -1.62, 4.83, -3.97], ["Mo", 0.0, 6.42, -7.85], ["Mo", 0.02, 3.19, 0.02], ["Mo", -9.61, 9.65, -0.01], ["Mo", -6.42, 12.86, -7.87], ["Mo", -6.41, 6.43, 0.01], ["Mo", -4.83, 8.03, -3.95], ["Mo", -3.23, 9.62, -7.87], ["Mo", -4.82, 4.84, 3.94], ["Mo", -3.24, 6.45, 0.0], ["Mo", -1.6, 8.02, -3.95], ["Mo", 0.01, 9.65, -7.87], ["Mo", 0.0, 12.86, -7.86], ["Mo", 0.0, 6.44, -0.03], ["Mo", 1.61, 8.03, -3.94], ["Mo", -8.02, 14.45, -3.92], ["Mo", 3.21, 12.86, -7.86], ["Mo", -8.0, 11.24, 3.92], ["Mo", -8.0, 11.25, -3.92], ["Mo", -8.01, 8.02, 3.91], ["Mo", -6.42, 9.64, 0.0], ["Mo", -4.83, 11.25, -3.95], ["Mo", -4.82, 8.03, 3.95], ["Mo", -3.22, 9.63, 0.02], ["Mo", -1.6, 11.25, -3.93], ["Mo", -1.63, 8.02, 3.94], ["Mo", -0.01, 9.64, -0.01], ["Mo", 1.59, 11.23, -3.95], ["Mo", 1.61, 8.01, 3.96], ["Mo", 3.21, 9.63, -0.05], ["Mo", -6.42, 16.03, -0.03], ["Mo", -6.41, 12.83, 7.9], ["Mo", -6.42, 12.85, 0.0], ["Mo", -4.8, 14.44, -3.93], ["Mo", -4.8, 17.67, -3.94], ["Mo", -4.81, 11.24, 3.93], ["Mo", -3.22, 12.83, -0.02], ["Mo", -1.61, 14.45, -3.94], ["Mo", -3.22, 9.63, 7.88], ["Mo", -1.63, 11.24, 3.94], ["Mo", -0.01, 12.82, -0.02], ["Mo", 1.58, 14.46, -3.98], ["Mo", 1.59, 17.68, -3.93], ["Mo", 1.62, 11.24, 3.95], ["Mo", 3.21, 12.85, 0.02], ["Mo", 4.83, 14.46, -3.97], ["Mo", 3.22, 9.64, 7.85], ["Mo", 4.81, 11.25, 3.98], ["Mo", 6.43, 12.86, 0.02], ["Mo", -4.8, 14.44, 3.91], ["Mo", -3.21, 16.06, -0.03], ["Mo", -3.21, 12.82, 7.91], ["Mo", -1.61, 14.46, 3.95], ["Mo", 0.0, 16.08, 0.0], ["Mo", 0.01, 12.84, 7.87], ["Mo", 1.61, 14.47, 3.96], ["Mo", 3.21, 16.07, 0.04], ["Mo", -3.19, 19.28, -0.03], ["Mo", -3.19, 16.07, 7.89], ["Mo", -1.59, 17.66, 3.95], ["Mo", -0.01, 19.26, 0.01]]}, "notes_on_the_results": {"doubts": ["This method couldn't resolve the resistivity, so none is given. The perfect crystal should give zero, but on average over the functionals it gives over half as much as these cells, as the fit can take low transitions between a crystal's own bands for scattering."]}, "run_times": ["relaxations with the learned potential PET-MAD, and not DFT, 4 runs (189 atoms): 38 to 90 s each on 4 vCPUs (AMD EPYC).", "PBEsol relaxation, in VASP, 4 runs (189 atoms): 218 to 405 s each on 32 vCPUs (AMD EPYC, Intel Xeon).", "r²SCAN single point with optical matrix elements, in VASP, 6 runs (189 atoms): 730 to 1,345 s each on 32 vCPUs (AMD EPYC, Intel Xeon).", "PBEsol single point with optical matrix elements, in VASP, 6 runs (189 atoms): 649 to 1,239 s each on 32 vCPUs (AMD EPYC).", "LDA single point with optical matrix elements, in VASP, 6 runs (189 atoms): 639 to 1,581 s each on 32 vCPUs (AMD EPYC)."]}